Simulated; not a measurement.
{"formula": "CaSc4Pd5", "space_group": "P4/mmm", "property": "relaxed structure and formation energy", "method": {"name": "r²SCAN", "program": "dft", "known_error": "On alloys and other crystals with few anions or none in our tests, it missed measured formation enthalpies by 0.05 eV per atom and volumes by 1.5% on average. Its competing phases and elements may have used any of our builds. Put on one zero, their energies agreed within 0.13 meV per atom in nine of ten, but about one magnetic run in fifty ended in another state."}, "notes": ["A learned potential took the relaxation's first steps, and DFT finished it. No distortion of lower symmetry was looked for, except any that an order of spins or orbitals brings, so the crystal may be unstable against one.", "The hull is built from a list of measured and predicted phases of these elements, in the same method. Most of those were relaxed by a learned potential and then loosely by DFT, which in a few left the potential's cell as it was.", "In our tests the cohesive energies of 22 transition metals missed by 0.4 eV per atom on average, and a compound carries its elements' errors in proportion.", "The states at the Fermi level are averaged over about 0.1 eV.", "A label such as Sc1 counts that element's sites, in the structure's order.", "The formation energy is relative to fcc Ca, hcp Sc (ferromagnetic in r²SCAN, unlike the real metal; the moments lower that metal by about 40 meV per Sc atom) and fcc Pd (ferromagnetic in r²SCAN, unlike the real metal; the moments lower that metal by about 10 meV per Pd atom).", "Our list of phases has no other structure of this formula, so none was compared."], "values": {"formation_energy_eV_per_atom": -0.875, "energy_above_hull_meV_per_atom": 0, "cohesive_energy_eV_per_atom": 4.74, "band_gap_eV": 0.0, "states_at_fermi_level_per_eV_per_atom": 0.53, "unenhanced_sommerfeld_coefficient_mJ_per_K2_per_mol_of_atoms": 1.24, "density_g_per_cm3": 6.7, "volume_Å3_per_atom": 18.63, "magnetic_order": "none", "dimensions_of_bonding": 3, "is_polar": false, "nearest_neighbours_Å": {"Sc–Pd": 2.76, "Ca–Pd": 3.15}, "neighbours": {"Ca": "8 Pd at 3.15 Å, 4 Ca at 3.33 Å and 2 Sc at 3.53 Å", "Sc1": "8 Pd (4 at 2.76 and 4 at 2.90 Å), 5 Sc (1 at 3.27 and 4 at 3.33 Å) and 1 Ca at 3.53 Å", "Sc2": "8 Pd (4 at 2.82 and 4 at 2.86 Å) and 6 Sc (1 at 3.25, 1 at 3.27 and 4 at 3.33 Å)", "Pd1": "8 Sc at 2.86 Å and 6 Pd (2 at 3.19 and 4 at 3.33 Å)", "Pd2": "4 Sc at 2.76 Å, 5 Pd (1 at 3.14 and 4 at 3.33 Å) and 4 Ca at 3.15 Å", "Pd3": "8 Sc (4 at 2.82 and 4 at 2.90 Å) and 6 Pd (1 at 3.14, 1 at 3.19 and 4 at 3.33 Å)"}, "lowest_mixture_of_other_formulas": [{"formula": "CaSc3Pd4", "space_group": "P4/mmm", "share_of_atoms": 0.8, "formation_energy_eV_per_atom": -0.865, "structure_is_by_analogy": true}, {"formula": "ScPd", "space_group": "Pm-3m", "share_of_atoms": 0.2, "formation_energy_eV_per_atom": -0.908, "structure_is_from": "the Materials Project"}], "energy_above_that_mixture_meV_per_atom": -1}, "structure": {"cell": {"a": 3.326, "c": 16.846}, "sites": [["Ca", "1a", 0, 0, 0], ["Sc", "2g", 0, 0, 0.2096], ["Sc", "2g", 0, 0, 0.4036], ["Pd", "1d", 0.5, 0.5, 0.5], ["Pd", "2h", 0.5, 0.5, 0.1242], ["Pd", "2h", 0.5, 0.5, 0.3108]], "relaxed_in": "r²SCAN", "before_relaxation": {"source": "a calculated one from the Alexandria database", "space_group": "P4/mmm", "cell": {"a": 3.31, "c": 17.235}, "sites": [["Ca", "1a", 0, 0, 0], ["Sc", "2g", 0, 0, 0.2074], ["Sc", "2g", 0, 0, 0.4031], ["Pd", "1d", 0.5, 0.5, 0.5], ["Pd", "2h", 0.5, 0.5, 0.1215], ["Pd", "2h", 0.5, 0.5, 0.3087]]}}, "notes_on_the_results": {"notes": ["The relaxed crystal is itself among the listed phases, one from Alexandria.", "No lower state came from starting with parallel spins."]}, "run_times": {"relaxation_and_ground_state": ["The learned potential PET-MAD, first guess at the structure, which DFT may not use (10 atoms): 11 s on 4 vCPUs (AMD EPYC).", "r²SCAN single point, 5 runs (10 atoms): from 11 s (256 k-points, light settings) to 22 s (256 k-points, spin-polarised, light settings) on 4 vCPUs (AMD EPYC), summing to 84 s.", "r²SCAN relaxation, 2 runs (10 atoms): 12 s (484 k-points, 4 steps) and 13 s (256 k-points, 5 steps) on 16 vCPUs (AMD EPYC).", "r²SCAN single point with band energies (10 atoms, 288 k-points, bands at 141 k-points): 12 s on 16 vCPUs (AMD EPYC).", "Together these used 16 vCPU-minutes."]}}